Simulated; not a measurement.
{"material": "amorphous Ta₀.₇Zr₀.₃O₂.₃₅ on Ge", "family": "amorphous insulators on silicon, germanium and other cubic channels", "design": {"channel": "Ge", "host": "Ta", "guest": "Zr", "share": 0.3, "nitrogen": 0}, "what": "one cell of amorphous Ta₀.₇Zr₀.₃O₂.₃₅", "formula": "Ta20Zr9O68", "method": "Quenched from the melt with the learned potential PET-MAD, which also gave the vibrations, and relaxed with its cell in r²SCAN (our DFT code). The gap with vibrations is from one snapshot, so its difference from the gap at rest is noisy. A gap is at Γ. It passes over one filled level for every 20 anions, and up to as many empty ones that are spread over fewer than ten atoms. The optical permittivity is from r²SCAN in VASP.", "check_against_measurements": {"summary": "This method failed its check, against internal photoemission from one group on 12 channels and photoemission from seven groups on silicon. Between channels, a change in the insulator's conduction edge over the channel's valence edge was 0.68 eV off (root mean square), where 0.5 was allowed and predicting no change gives 0.70. A change of insulator was 0.69 eV off for electrons, against 0.64, and 0.87 for holes, against 0.92. Without silica, both were about twice as far off as predicting no change. Against internal photoemission, the conduction edges of insulators other than silica lay 0.5 eV too low on silicon, on average, and 0.5 eV too high on germanium. Barriers for holes were 0.7 eV too high on average, and Al₂O₃'s and HfO₂'s on silicon 0.9 to 2.3 eV too high. Nine of the alloy channels weren't compared, SiGe among them. The channel's gap, which the barrier for electrons subtracts, is unchecked, as are the density, the permittivity and the bonds.", "properties": {}}, "caveats": ["By our own rule, a cell is partly crystallised if its cations' strongest Bragg peak is over half a perfect crystal's. Glassy ones have 0.15 to 0.4 of it, and some lie between.", "The hybrid's gaps of these glasses can miss those of real films by about 2 eV either way. Silica's is 9.9 eV against a measured 8.9 (Afanas'ev and Stesmans, 2000)."], "quench_ps": 14.1, "partly_crystallised": false, "density_g_cm3": 6.332, "optical_permittivity_zz": 3.916, "gap_ev": {"r2scan": 3.974, "hse06": 5.038, "dielectric_dependent_pbe0": 5.855, "dielectric_dependent_pbe0_with_vibrations": 5.74}, "cations": {"Ta": {"anions_around": 5.8, "median_bond_angstrom": 1.967}, "Zr": {"anions_around": 6.222, "median_bond_angstrom": 2.114}}, "largest_force_left_ev_angstrom": 0.239, "structure_from_learned_potential": {"lattice_angstrom": [[11.382, 0.0, 0.0], [0.0, 11.382, 0.0], [0.0, 0.0, 11.382]], "sites_fractional": [["O", 0.4144, 0.9226, 0.8138], ["Ta", 0.3659, 0.3097, 0.6812], ["Ta", 0.2613, 0.5794, 0.5385], ["Ta", 0.6145, 0.7306, 0.6353], ["O", 0.5167, 0.8383, 0.5381], ["O", 0.591, 0.3823, 0.4074], ["O", 0.2891, 0.2291, 0.5687], ["Ta", 0.3709, 0.8614, 0.6648], ["O", 0.7148, 0.6095, 0.7016], ["Zr", 0.3953, 0.0651, 0.9115], ["O", 0.7624, 0.5386, 0.0915], ["O", 0.7183, 0.8793, 0.1053], ["Ta", 0.0308, 0.0868, 0.1937], ["O", 0.2324, 0.4098, 0.0273], ["O", 0.4013, 0.9668, 0.3532], ["O", 0.887, 0.5784, 0.5256], ["O", 0.0822, 0.5843, 0.9237], ["Zr", 0.7174, 0.1519, 0.9288], ["O", 0.5305, 0.3085, 0.6421], ["O", 0.8959, 0.042, 0.5932], ["O", 0.6551, 0.0496, 0.5611], ["Ta", 0.8719, 0.5696, 0.715], ["O", 0.1358, 0.7758, 0.1744], ["Zr", 0.3052, 0.0957, 0.4445], ["O", 0.36, 0.4731, 0.6128], ["Zr", 0.6259, 0.2444, 0.5163], ["Ta", 0.9144, 0.1378, 0.4537], ["O", 0.0282, 0.0157, 0.0388], ["O", 0.1696, 0.6854, 0.3903], ["O", 0.0172, 0.5588, 0.1662], ["O", 0.9361, 0.4323, 0.3466], ["O", 0.9745, 0.8206, 0.429], ["O", 0.5792, 0.608, 0.2559], ["O", 0.6486, 0.2999, 0.0073], ["Zr", 0.8821, 0.91, 0.0079], ["Zr", 0.2826, 0.3005, 0.1726], ["O", 0.2435, 0.3735, 0.7837], ["O", 0.6339, 0.9174, 0.3164], ["O", 0.3481, 0.87, 0.076], ["Ta", 0.5366, 0.9729, 0.4386], ["O", 0.5509, 0.7144, 0.0279], ["O", 0.8162, 0.9924, 0.8602], ["O", 0.2036, 0.8499, 0.7157], ["Ta", 0.0093, 0.3683, 0.2067], ["Ta", 0.9747, 0.4058, 0.5074], ["Zr", 0.1248, 0.867, 0.3505], ["Ta", 0.3888, 0.7149, 0.0227], ["O", 0.116, 0.4875, 0.5218], ["O", 0.3516, 0.5406, 0.3914], ["Ta", 0.5378, 0.2373, 0.1101], ["O", 0.3831, 0.1862, 0.0638], ["O", 0.029, 0.0446, 0.3646], ["O", 0.7412, 0.787, 0.5161], ["O", 0.6866, 0.8656, 0.7149], ["O", 0.5671, 0.0873, 0.9762], ["Zr", 0.1805, 0.6102, 0.2348], ["Zr", 0.6937, 0.6941, 0.1358], ["O", 0.8007, 0.6989, 0.2821], ["O", 0.3342, 0.6302, 0.1495], ["O", 0.6205, 0.1381, 0.2095], ["O", 0.4804, 0.7309, 0.725], ["O", 0.3627, 0.5817, 0.9125], ["O", 0.2302, 0.0236, 0.9498], ["Ta", 0.7379, 0.0099, 0.2165], ["O", 0.9217, 0.417, 0.6684], ["Ta", 0.5205, 0.5282, 0.3821], ["O", 0.9343, 0.385, 0.0623], ["O", 0.4592, 0.3547, 0.194], ["O", 0.8629, 0.7252, 0.0288], ["O", 0.2381, 0.764, 0.9331], ["O", 0.864, 0.5221, 0.8699], ["O", 0.0403, 0.837, 0.9292], ["O", 0.7889, 0.0734, 0.3657], ["O", 0.2045, 0.9535, 0.4692], ["O", 0.3942, 0.1939, 0.7999], ["O", 0.0369, 0.2538, 0.495], ["Ta", 0.1205, 0.738, 0.8036], ["Ta", 0.7609, 0.0123, 0.6885], ["Ta", 0.9117, 0.5588, 0.0286], ["O", 0.3178, 0.7277, 0.5638], ["O", 0.9669, 0.7053, 0.7302], ["O", 0.8044, 0.0921, 0.0695], ["O", 0.1671, 0.422, 0.2545], ["O", 0.1682, 0.9886, 0.2039], ["O", 0.5746, 0.6115, 0.509], ["O", 0.9385, 0.2201, 0.2695], ["Ta", 0.8542, 0.7145, 0.4318], ["Ta", 0.1756, 0.8977, 0.0384], ["O", 0.3955, 0.0052, 0.5893], ["Ta", 0.2249, 0.4957, 0.8914], ["O", 0.5025, 0.1455, 0.4358], ["O", 0.1078, 0.2315, 0.1376], ["O", 0.8108, 0.2697, 0.4992], ["O", 0.2727, 0.1986, 0.3096], ["O", 0.1944, 0.6076, 0.7254], ["O", 0.7151, 0.1598, 0.7501], ["O", 0.9038, 0.956, 0.2026]]}, "structure_after_r2scan": {"lattice_angstrom": [[12.231, -0.088, -0.276], [-0.088, 10.703, 0.163], [-0.276, 0.163, 11.083]], "sites_fractional": [["O", 0.3913, 0.8537, 0.8595], ["Ta", 0.3849, 0.3066, 0.6898], ["Ta", 0.2478, 0.5489, 0.4729], ["Ta", 0.6211, 0.7108, 0.5935], ["O", 0.5702, 0.8466, 0.487], ["O", 0.6218, 0.3725, 0.4171], ["O", 0.3116, 0.1824, 0.6132], ["Ta", 0.3519, 0.7907, 0.6892], ["O", 0.7275, 0.6046, 0.691], ["Zr", 0.3758, 0.0315, 0.9124], ["O", 0.7064, 0.6115, 0.0401], ["O", 0.7526, 0.887, 0.0772], ["Ta", 0.0364, 0.1106, 0.1931], ["O", 0.2476, 0.4751, 0.0797], ["O", 0.4263, 0.9775, 0.3453], ["O", 0.8805, 0.5459, 0.5501], ["O", 0.118, 0.5476, 0.8857], ["Zr", 0.6078, 0.1899, 0.8911], ["O", 0.5374, 0.3264, 0.661], ["O", 0.897, 0.0194, 0.578], ["O", 0.6867, 0.0563, 0.5244], ["Ta", 0.8737, 0.5583, 0.7325], ["O", 0.1034, 0.8025, 0.1664], ["Zr", 0.3321, 0.0688, 0.4667], ["O", 0.3289, 0.4371, 0.5886], ["Zr", 0.638, 0.2404, 0.5486], ["Ta", 0.9034, 0.1345, 0.4413], ["O", 0.0414, 0.0443, 0.0293], ["O", 0.1798, 0.6794, 0.3577], ["O", 0.0221, 0.5569, 0.1292], ["O", 0.9471, 0.4696, 0.3685], ["O", 0.9727, 0.7689, 0.4136], ["O", 0.5816, 0.5992, 0.2565], ["O", 0.5582, 0.3219, 0.9993], ["Zr", 0.9068, 0.9173, 0.988], ["Zr", 0.2827, 0.335, 0.2279], ["O", 0.3138, 0.362, 0.8323], ["O", 0.6507, 0.9057, 0.266], ["O", 0.3327, 0.925, 0.0718], ["Ta", 0.5713, 0.9933, 0.3923], ["O", 0.537, 0.7893, 0.0685], ["O", 0.8469, 0.9841, 0.8334], ["O", 0.1918, 0.8313, 0.7142], ["Ta", 0.0044, 0.4002, 0.2232], ["Ta", 0.9801, 0.3931, 0.5411], ["Zr", 0.11, 0.8612, 0.3472], ["Ta", 0.3923, 0.7526, 0.0356], ["O", 0.1136, 0.4872, 0.5419], ["O", 0.3553, 0.4917, 0.3604], ["Ta", 0.4999, 0.2271, 0.1273], ["O", 0.349, 0.211, 0.1017], ["O", 0.0093, 0.0229, 0.3505], ["O", 0.7413, 0.7082, 0.4559], ["O", 0.7084, 0.8514, 0.6759], ["O", 0.518, 0.0808, 0.0125], ["Zr", 0.1793, 0.6291, 0.177], ["Zr", 0.6687, 0.7336, 0.1653], ["O", 0.8254, 0.6483, 0.2306], ["O", 0.3393, 0.6911, 0.1796], ["O", 0.5959, 0.1303, 0.2373], ["O", 0.5006, 0.7211, 0.6918], ["O", 0.4008, 0.5955, 0.9609], ["O", 0.2186, 0.0441, 0.9151], ["Ta", 0.7327, 0.0383, 0.1688], ["O", 0.9466, 0.4004, 0.706], ["Ta", 0.5191, 0.4901, 0.3617], ["O", 0.8704, 0.4055, 0.1297], ["O", 0.4636, 0.3568, 0.2354], ["O", 0.9041, 0.732, 0.002], ["O", 0.2162, 0.746, 0.9864], ["O", 0.8534, 0.5041, 0.8933], ["O", 0.0597, 0.8598, 0.9127], ["O", 0.7899, 0.0876, 0.328], ["O", 0.2127, 0.944, 0.4519], ["O", 0.4526, 0.165, 0.8096], ["O", 0.0314, 0.2355, 0.506], ["Ta", 0.1227, 0.7242, 0.8239], ["Ta", 0.7749, 0.0042, 0.6781], ["Ta", 0.8536, 0.5726, 0.0503], ["O", 0.3063, 0.6852, 0.5516], ["O", 0.978, 0.6873, 0.7433], ["O", 0.718, 0.143, 0.0277], ["O", 0.158, 0.4553, 0.2926], ["O", 0.1676, 0.0133, 0.2055], ["O", 0.5423, 0.5847, 0.5012], ["O", 0.9521, 0.235, 0.2862], ["Ta", 0.8669, 0.6475, 0.3994], ["Ta", 0.1712, 0.9285, 0.0383], ["O", 0.3825, 0.9395, 0.6159], ["Ta", 0.2704, 0.5058, 0.9088], ["O", 0.5078, 0.1457, 0.4745], ["O", 0.1061, 0.2725, 0.1548], ["O", 0.8266, 0.2716, 0.5104], ["O", 0.276, 0.212, 0.3561], ["O", 0.2696, 0.6372, 0.7826], ["O", 0.6948, 0.1509, 0.7347], ["O", 0.8908, 0.0356, 0.1453]]}, "run_times": ["r²SCAN and HSE06 on the channel's crystal in our DFT code (8 atoms): 44 s on 16 vCPUs (Intel Xeon).", "melt, quench and vibrations of the glass with PET-MAD, 6 runs (97 atoms): 1,960 to 2,048 s each on 4 vCPUs (AMD EPYC).", "r²SCAN relaxation of the glass in our DFT code, 6 runs (97 atoms): 258 to 1,275 s each on 16 vCPUs (AMD EPYC, Intel Xeon).", "levels of the glass in our DFT code, once with HSE06 and twice with dielectric-dependent PBE0, 6 runs (97 atoms): 197 to 772 s each on 16 vCPUs (AMD EPYC, Intel Xeon).", "melt and quench of the insulator on the channel with PET-MAD, 10 runs (228 atoms): 1,030 to 2,503 s each on 16 vCPUs (AMD EPYC).", "r²SCAN relaxation of the stack in our DFT code, 10 runs (228 atoms): 184 to 448 s each on 16 vCPUs (AMD EPYC, Intel Xeon)."]}